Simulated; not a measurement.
{"formula": "CuInP2S6", "space_group": "Cc", "property": "relaxed structure and formation energy", "method": {"name": "r²SCAN+rVV10", "program": "dft", "known_error": "On layered crystals in our tests, it missed measured formation enthalpies by 0.08 eV per atom and volumes by 1.9% on average. Its competing phases and elements may have used any of our builds. Put on one zero, their energies agreed within 0.13 meV per atom in nine of ten, but about one magnetic run in fifty ended in another state."}, "notes": ["A learned potential took the relaxation's first steps, and DFT finished it. No distortion of lower symmetry was looked for, except any that an order of spins or orbitals brings, so the crystal may be unstable against one.", "The hull is built from a list of measured and predicted phases of these elements, in the same method. Most of those were relaxed by a learned potential and then loosely by DFT, which in a few left the potential's cell as it was.", "In our tests the cohesive energies of 22 transition metals missed by 0.4 eV per atom on average, and a compound carries its elements' errors in proportion.", "A label such as P1 counts that element's sites, in the structure's order.", "The formation energy is relative to fcc Cu, fcc In, black P (measured enthalpies usually start from red P or else from white P, which lies higher) and orthorhombic S₈.", "Our list of phases has no other structure of this formula, so none was compared.", "r²SCAN+rVV10 puts Cu's and Ag's filled d levels too high, so such a compound's gap is typically 0.6 to 1.1 eV too narrow, and can close."], "structure": {"cell": {"a": 6.092, "b": 10.552, "c": 13.259, "beta": 98.86}, "sites": [["Cu", "4a", 0, 0.0852, 0], ["In", "4a", 0.0405, 0.2483, 0.6358], ["P", "4a", 0.0101, 0.418, 0.0356], ["P", "4a", 0.0626, 0.4172, 0.206], ["S", "4a", 0.1343, 0.4137, 0.4914], ["S", "4a", 0.1741, 0.0971, 0.4891], ["S", "4a", 0.1786, 0.2659, 0.9888], ["S", "4a", 0.396, 0.4245, 0.2485], ["S", "4a", 0.4016, 0.073, 0.2442], ["S", "4a", 0.4282, 0.2469, 0.7451]], "relaxed_in": "r²SCAN+rVV10", "before_relaxation": {"source": "a calculated one from the Open Quantum Materials Database", "space_group": "Cc", "cell": {"a": 6.129, "b": 10.616, "c": 13.567, "beta": 98.78}, "sites": [["Cu", "4a", 0, 0.0855, 0], ["In", "4a", 0.04, 0.2478, 0.6343], ["P", "4a", 0.0096, 0.4185, 0.0349], ["P", "4a", 0.0618, 0.4178, 0.2029], ["S", "4a", 0.1327, 0.4133, 0.4906], ["S", "4a", 0.174, 0.0975, 0.4884], ["S", "4a", 0.1789, 0.2668, 0.9885], ["S", "4a", 0.3937, 0.4252, 0.2449], ["S", "4a", 0.4013, 0.0731, 0.2406], ["S", "4a", 0.4276, 0.2455, 0.7421]]}}, "values": {"formation_energy_eV_per_atom": -0.452, "energy_above_hull_meV_per_atom": 1, "cohesive_energy_eV_per_atom": 3.69, "band_gap_eV": 1.92, "gap_is_direct": true, "least_direct_gap_eV": 1.92, "density_g_per_cm3": 3.41, "volume_Å3_per_atom": 21.05, "magnetic_order": "none", "dimensions_of_bonding": 2, "is_polar": true, "nearest_neighbours_Å": {"P–S": 2.02, "Cu–S": 2.21, "In–S": 2.57}, "neighbours": {"Cu": "3 S at 2.21 Å [CuS₃ trigonal plane]", "In": "6 S at 2.57 to 2.74 Å [InS₆ octahedron, angles 76 to 99°]", "P1": "3 S at 2.05 Å and 1 P at 2.23 Å", "P2": "3 S at 2.02 Å and 1 P at 2.23 Å", "S1, S2 and S3": "1 P at 2.05 Å, 1 Cu at 2.21 Å (P–S–Cu 112 to 113°) and 1 In at 2.71 to 2.74 Å", "S4, S5 and S6": "1 P at 2.02 Å and 1 In at 2.57 to 2.60 Å (P–S–In 103 to 104°)"}, "shortest_distances_of_other_pairs_Å": {"Cu–In": 3.92}, "lowest_mixture_of_other_formulas": [{"formula": "In4(P2S6)3", "space_group": "P2_1/c", "share_of_atoms": 0.7, "formation_energy_eV_per_atom": -0.495, "structure_is_from": "the Materials Project"}, {"formula": "Cu3PS4", "space_group": "Pmn2_1", "share_of_atoms": 0.267, "formation_energy_eV_per_atom": -0.376, "structure_is_from": "the Materials Project"}, {"formula": "PS", "space_group": "P2_1/c", "share_of_atoms": 0.033, "formation_energy_eV_per_atom": -0.182, "structure_is_by_analogy": true}], "energy_above_that_mixture_meV_per_atom": 1}, "notes_on_the_results": {"notes": ["Through its 3 S, Cu shares corners with 3 In and 3 P. Through its 6 S, In shares corners with 3 Cu and 6 P. Through its 3 S, P1 shares corners with 3 Cu and 3 In. Through its 3 S, P2 shares corners with 3 In.", "The strongest bonds, judged by their lengths, form layers, and the shortest contact between those is Cu–S at 3.30 Å.", "The PS in the mixture lies 24 meV per atom below a measured form, which is in space group C2/c (COD 2106562).", "No moments survive from a start with parallel spins.", "The band gap is direct, at Γ."]}, "run_times": {"relaxation_and_ground_state": ["The learned potential PET-MAD, first guess at the structure, which DFT may not use (20 atoms): 15 s on 4 vCPUs (AMD EPYC).", "r²SCAN+rVV10 single point (20 atoms, 30 k-points, spin-polarised): 38 s on 4 vCPUs (Intel Xeon 6975P-C).", "r²SCAN+rVV10 relaxation, 2 runs (20 atoms): 54 s (108 k-points, 2 steps) and 58 s (30 k-points, 8 steps) on 4 vCPUs (Intel Xeon 6975P-C).", "r²SCAN+rVV10 single point with band energies, 2 runs (20 atoms, 32 k-points): 46 s (bands at 15 k-points) and 70 s (bands at 81 k-points) on 4 vCPUs (Intel Xeon).", "Together these used 19 vCPU-minutes."]}}